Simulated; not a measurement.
{"formula": "La2Zr2O5Te2", "space_group": "I4/mmm", "property": "relaxed structure and formation energy", "method": {"name": "r²SCAN+rVV10", "program": "dft", "known_error": "On compounds with a large volume per atom in our tests, it missed measured formation enthalpies by 0.06 eV per atom and volumes by 1.7% on average. Its competing phases and elements may have used one too. Put on one zero, their energies agreed within 0.13 meV per atom in nine of ten, but about one magnetic run in fifty ended in another state."}, "notes": ["A learned potential took the relaxation's first steps, and DFT finished it. No distortion of lower symmetry was looked for, except any that an order of spins or orbitals brings, so the crystal may be unstable against one.", "The values with spin–orbit coupling rest on a further run, with no atom moved. All the others leave it out.", "The hull is built from a list of measured and predicted phases of these elements, in the same method. Most of those were relaxed by a learned potential and then loosely by DFT, which in a few left the potential's cell as it was.", "In our tests the cohesive energies of 22 transition metals missed by 0.4 eV per atom on average, and a compound carries its elements' errors in proportion.", "A label such as O1 counts that element's sites, in the structure's order.", "Our list of phases has no other structure of this formula, so none was compared.", "The gap in r²SCAN+rVV10 is typically 20 to 30% too narrow, by our tests.", "With spin–orbit coupling a gap in r²SCAN+rVV10 is usually too narrow, so it needn't be nearer the real one than the gap without."], "values": {"formation_energy_eV_per_atom": -3.162, "energy_above_hull_meV_per_atom": 99, "cohesive_energy_eV_per_atom": 6.77, "band_gap_eV": 1.19, "gap_is_direct": true, "least_direct_gap_eV": 1.19, "density_g_per_cm3": 5.85, "volume_Å3_per_atom": 20.53, "magnetic_order": "none", "formation_energy_with_spin_orbit_eV_per_atom": -3.16, "band_gap_with_spin_orbit_eV": 0.91, "least_direct_gap_with_spin_orbit_eV": 0.91, "dimensions_of_bonding": 3, "is_polar": false, "nearest_neighbours_Å": {"Zr–O": 1.95, "La–O": 2.6, "La–Te": 3.2}, "neighbours": {"La": "4 O at 2.60 Å, 5 Te (4 at 3.20 and 1 at 3.97 Å) and 4 Zr at 3.58 Å", "Zr": "5 O (1 at 1.95 and 4 at 2.11 Å) and 1 Te at 3.42 Å [ZrO₅Te octahedron, uneven bonds, angles 76 to 104°]", "O1": "2 Zr at 1.95 Å (180° apart)", "O2": "2 Zr at 2.11 Å (153° apart) and 2 La at 2.60 Å", "Te": "5 La (4 at 3.20 and 1 at 3.97 Å) and 1 Zr at 3.42 Å"}, "shortest_distances_of_other_pairs_Å": {"Zr–Zr": 3.89}, "lowest_mixture_of_other_formulas": [{"formula": "ZrO2", "space_group": "P2_1/c", "share_of_atoms": 0.545, "formation_energy_eV_per_atom": -3.802, "structure_is_from": "the Materials Project"}, {"formula": "La2Te3", "space_group": "Pnma", "share_of_atoms": 0.227, "formation_energy_eV_per_atom": -1.885, "structure_is_by_analogy": true}, {"formula": "La2O2Te", "space_group": "I4/mmm", "share_of_atoms": 0.227, "formation_energy_eV_per_atom": -3.34, "structure_is_from": "the Materials Project"}], "energy_above_that_mixture_meV_per_atom": 99}, "structure": {"cell": {"a": 4.111, "c": 26.722}, "sites": [["La", "4e", 0, 0, 0.3493], ["Zr", "4e", 0, 0, 0.0728], ["O", "2a", 0, 0, 0], ["O", "8g", 0, 0.5, 0.0914], ["Te", "4e", 0, 0, 0.2009]], "relaxed_in": "r²SCAN+rVV10", "before_relaxation": {"source": "a calculated one from the Alexandria database", "space_group": "I4/mmm", "cell": {"a": 4.144, "c": 27.132}, "sites": [["La", "4e", 0, 0, 0.35], ["Zr", "4e", 0, 0, 0.0728], ["O", "2a", 0, 0, 0], ["O", "8g", 0, 0.5, 0.0916], ["Te", "4e", 0, 0, 0.2]]}}, "notes_on_the_results": {"notes": ["Through its 4 O and 5 Te, La shares faces with 4 La and 4 Zr, edges with 4 La, and corners with 4 La and 1 Zr. Through its 5 O and 1 Te, Zr shares faces with 4 La, and corners with 1 La and 5 Zr (Zr–O–Zr 153 to 180°).", "The strongest bonds, judged by their lengths, form a three-dimensional network, which would be layers without the La–Te bonds of 3.97 Å or more.", "The formation energy is relative to double hcp La, ω-Zr (lower in r²SCAN+rVV10 than its usual form), O₂ molecules and trigonal Te.", "No moments survive from a start with parallel spins.", "The band gap is direct, at Γ."]}, "run_times": {"relaxation_and_ground_state": ["The learned potential PET-MAD, first guess at the structure, which DFT may not use (11 atoms): 18 s on 4 vCPUs (AMD EPYC).", "r²SCAN+rVV10 single point, 2 runs (11 atoms): 11 s (49 k-points, spin-polarised) and 14 s (25 k-points) on 4 vCPUs (AMD EPYC).", "r²SCAN+rVV10 relaxation (11 atoms, 49 k-points, 7 steps): 17 s on 4 vCPUs (AMD EPYC).", "r²SCAN+rVV10 relaxation (11 atoms, 243 k-points, 2 steps): 9 s on 16 vCPUs (AMD EPYC).", "r²SCAN+rVV10 single point with band energies, 2 runs (11 atoms, 49 k-points): 10 s (bands at 3 k-points) and 15 s (bands at 44 k-points) on 4 vCPUs (AMD EPYC).", "r²SCAN+rVV10+SOC single point with band energies, 2 runs (11 atoms, 25 k-points): 7 s (bands at 7 k-points) and 9 s (with a search for the band edges over many further k-points) on 16 vCPUs.", "Together these used 12 vCPU-minutes."]}}